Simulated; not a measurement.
{"formula": "CaIn2ZrO6", "space_group": "R3", "property": "large polarons", "method": {"name": "r²SCAN, by Fröhlich's model and Feynman's solution of it, from the band masses, the Born charges and the vibrations at Γ", "program": "dft", "known_error": "In our tests on six simple semiconductors and halides, the electrons' coupling lay within 20% of the value that follows from measurements in five (listed by Devreese, arXiv:cond-mat/0004497) and was half of it in CuCl (whose measured phonon we took from memory), and holes, edges of d or f bands and compounds of Pb, Bi or Po weren't tested."}, "notes": ["Spin–orbit coupling is left out. Where an edge is made of the levels of In, other than s levels, it can change that carrier's mass severalfold, and the other values change with the mass.", "Masses are in electron masses, at the polar phonons' energy from each band edge, and α is the Fröhlich coupling. The model leaves out short-range forces, which can trap a carrier whatever its α.", "Here k is in the reciprocal vectors of the cell that is given.", "The remaining notes are on the crystal's structure and ground state.", "The gap in r²SCAN is typically 20 to 30% too narrow, by our tests."], "structure": {"cell": {"a": 5.564, "c": 14.743}, "sites": [["Ca", "3a", 0, 0, 0], ["In", "3a", 0, 0, 0.2178], ["In", "3a", 0, 0, 0.7195], ["Zr", "3a", 0, 0, 0.5087], ["O", "9b", 0.0051, 0.3155, 0.1171], ["O", "9b", 0.0658, 0.6928, 0.2772]], "relaxed_in": "r²SCAN", "starting_structure": "a calculated one from the Alexandria database"}, "values": {"electron_frohlich_coupling": 1.48, "electron_polaron_binding_meV": 110, "electron_polaron_mass_m_e": 0.55, "hole_frohlich_coupling": null, "hole_polaron_binding_meV": null, "hole_polaron_mass_m_e": null, "mean_longitudinal_polar_phonon_meV": 73}, "ground_state": {"method": "r²SCAN", "program": "dft", "energy_above_hull_meV_per_atom": 62, "magnetic_order": "none"}, "notes_on_the_results": {"notes": ["ε∞ is 4.15 and ε₀ is 13.8, and 1/ε∞ − 1/ε₀, as a mean over directions, is 0.169. The longitudinal polar modes that screen most lie between 47 and 81 meV.", "Electrons, at Γ: the conductivity mass is 0.42, and α uses ⟨√m⟩² = 0.41. Summed over the polar modes, α is 1.48, and with a mean phonon of 73 meV the length √(ħ/2mω) is 11.3 Å. The polaron is bound by 110 meV, and its mass is 0.55.", "Holes, at a point near k = (0.66, −0.29, 0.15): the conductivity mass is 6.3, and α uses ⟨√m⟩² = 5.3. Summed over the polar modes, α is 5.36, and with a mean phonon of 73 meV the length √(ħ/2mω) is 3.1 Å. The polaron is bound by 424 meV, and its mass is 41. With the band's anisotropy, the coupling adds to the polaron's mass, to first order, as α = 6.89 would in a round band. By direction and band, the masses run from about 1.8 to 20 or more, so one mass stands for them only roughly. The polaron's mass is unsure, since at so strong a coupling it rises steeply with any error in α, and the carrier may trap itself. Many carriers would lie further from the edge than the band was followed, so the conductivity mass and the polaron's mass are rough. None of these numbers for the holes counts as a value, since in r²SCAN another valley at a point near k = (0, 0.01, 0.5), or a flat stretch of the band, lies within 0.05 eV of their edge, and the model leaves that out.", "Each band within 0.12 eV of an edge is calculated out to 0.4 Å⁻¹ from it, and interpolated smoothly between the calculated directions. The conductivity mass is from the carriers' mean squared speed in those bands, by Boltzmann's weights. Their kT is set to two fifths of the phonons' energy, so that a parabolic band's current would be carried at that energy.", "For the coupling and the range of masses, a band is taken as a parabola in each direction, which understates α and the polaron's mass where it flattens further out. Where it doesn't reach the phonons' energy, the parabola is fitted where it comes nearest to that, and is rough. In the coupling, a split-off band counts by its Boltzmann factor at 300 K, or is left out if it's over 0.04 eV away and flat in some direction. A polaron's mass is the conductivity mass times the factor that Feynman's whole solution gives for the ellipsoid that best fits its band."]}, "run_times": {"this_property": ["r²SCAN DFPT Γ-point phonons, permittivity and Born charges with their ground state (10 atoms, 4×4×4 k-mesh, further k-points of its own for the field's response): 30 s on 16 vCPUs (Intel Xeon).", "r²SCAN single point with band energies, 3 runs (10 atoms, 4×4×4 k-mesh): from 10 s (bands at 19 k-points) to 40 s (bands at 77 k-points) on 4 vCPUs (Intel Xeon), summing to 63 s.", "r²SCAN single point with band energies (10 atoms, 4×4×4 k-mesh, bands at 393 k-points): 23 s on 16 vCPUs (Intel Xeon).", "r²SCAN single point with band energies (10 atoms, 4×4×4 k-mesh, bands at 19 k-points): 7 s on 4 vCPUs (Intel Xeon).", "Together these used 19 vCPU-minutes."]}}